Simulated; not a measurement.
{"material": "amorphous SiO₂/largely crystalline HfO₂ with an oxide layer of 75% Be and 25% Ca", "family": "dipole layers between amorphous silica and largely crystalline hafnia", "design": {"dopant": "Be", "codopant": "Ca", "share": 25}, "added_cations_1e14_per_cm2": {"Be": 5.44, "Ca": 1.81}, "method": "Learned potentials made this structure. NEP89 quenched the two films, and PET-MAD relaxed them, and then, with every mass set to 25 u, melted the middle of the stack at 5000 K, held it at 3200 K for 4.5 ps, cooled it to 1400 K in 9 ps and then to 100 K, and relaxed it. r²SCAN at 500 eV (PAW, Γ point, dipole correction) then relaxed it for up to 12 steps, towards 0.12 eV/Å. Atoms tagged 0 stayed where the potentials put them, and those tagged 2 moved as one body. The undoped stacks' and crystalline oxides' values were calculated beforehand in the DFT code, with the same PAW files. A threshold shift is the vacuum step of a blank, which is the same stack with a layer of HfO₂, less this stack's.", "check_against_measurements": "This method missed its check: for six elements, differences between mean shifts were 0.32 V off, where 0.25 was allowed and predicting no change gives 0.44. That supports a large change's direction, and not its size. The other quantities are unchecked. No measured shift was compared for Be. No measured shift was compared for Ca.", "limits": "There is no silicon channel, gate metal or fixed charge, and the layer was put at the interface by hand. The potentials have no explicit long-range electrostatics. PET-MAD's energies favour large dipoles more than r²SCAN's do, so it probably exaggerates differences between layers. The slab's free faces can set its gap. The melt's height is fixed by an assumed volume for each oxide, which the added thickness mostly repeats.", "note": "This is one small glass. Its step scatters from glass to glass by 0.6 to 1.2 V, depending on the layer, so only the mean of many is a prediction. A state's shares are as the DFT code divides it among the atoms, and another division would give other shares.", "zero_of_the_shifts": "The blank only adds HfO₂ to HfO₂, which should shift nothing, yet its vacuum step lies 0.26 ± 0.05 V from that of the stack with no layer, for an unknown cause. So the zero of these shifts is unsure by about that much, and those from the blank were mostly more negative than the measured ones. This layer's mean shift is negative from the blank and positive from the stack with no layer, so the calculation doesn't show which way it moves a threshold.", "threshold_shift_of_all_cells_V": {"mean": -0.222, "standard_error": 0.069, "cells": 128, "mean_from_the_stack_with_no_layer": 0.042}, "r2SCAN": {"vacuum_step_hafnia_less_silica_eV": -1.3, "slab_gap_eV": 4.316, "highest_filled_state_shares": {"O": 0.95, "Si": 0.0, "Hf": 0.05, "Be": 0.0, "Ca": 0.0}, "lowest_empty_state_shares": {"O": 0.41, "Si": 0.0, "Hf": 0.59, "Be": 0.0, "Ca": 0.0}, "threshold_shift_V": -0.2, "largest_force_left_eV_per_angstrom": 0.118, "dopants": {"Be": {"effective_coordination_number": 3.04, "oxygen_bond_angstrom": 1.577, "share_of_its_oxygens_on_Si": 0.38, "share_of_its_oxygens_on_Hf": 0.69}, "Ca": {"effective_coordination_number": 4.42, "oxygen_bond_angstrom": 2.34, "share_of_its_oxygens_on_Si": 0.78, "share_of_its_oxygens_on_Hf": 0.56}}, "Si_O_Si_bridges": 41, "oxygens_on_one_Si": 15, "O_O_bonds": 0}, "structure_from_the_learned_potentials": {"cell_angstrom": [10.5, 10.5, 28.0], "elements": "O Si O O O O Si O O O Si O O O Si O O Si O Si O Si O O O Si O Si Si O Si Si O O O O Si O O O O O Si O O O O O Si Si Si Si O O O O O O O O Si O O Si Si Si O O Si O Si O O Hf O Hf Hf Hf Hf O Hf O Hf Hf O O Hf O Hf O Hf O Hf O O Hf O O O Hf O Hf O O O O O O O O O O Hf O O O O O O O O O O O Hf Hf Hf O Hf O O Hf O O O O Hf O Hf O Hf O O O O Be O Be Ca Be O O Ca Be O Be Be O O O", "tags": "0101000010011010010001010111010000100011110111101101010110111110100100111122112212211212121122221111122122211221212221111222122111121211122221211111111111111111", "positions_angstrom": [[2.121, 7.28, 5.257], [6.094, 8.482, 9.995], [10.264, 1.556, 7.992], [6.503, 3.565, 12.833], [2.691, 8.242, 7.746], [8.355, 8.876, 6.811], [4.831, 10.38, 6.14], [0.05, 10.174, 6.031], [0.456, 7.066, 14.775], [6.27, 8.581, 8.379], [0.687, 0.964, 6.768], [0.44, 9.152, 13.076], [1.481, 2.552, 9.912], [10.127, 7.461, 5.628], [10.23, 0.086, 12.702], [0.096, 8.623, 8.044], [5.405, 4.219, 6.407], [4.64, 5.809, 10.062], [1.073, 3.748, 7.597], [0.381, 2.865, 8.751], [3.674, 9.359, 5.562], [9.896, 4.389, 11.013], [3.021, 3.514, 5.734], [6.72, 6.361, 12.817], [0.8, 4.905, 5.273], [8.884, 4.203, 15.445], [10.242, 1.007, 14.097], [3.275, 1.514, 13.583], [0.868, 6.426, 5.84], [5.293, 4.791, 11.065], [1.425, 3.586, 6.021], [3.498, 0.993, 8.363], [4.831, 1.484, 5.666], [4.603, 10.494, 7.733], [9.916, 9.394, 15.44], [6.742, 6.724, 6.65], [9.913, 8.779, 6.581], [4.023, 2.496, 7.965], [3.459, 0.736, 9.941], [0.508, 5.564, 11.19], [7.405, 8.058, 10.919], [8.371, 4.813, 14.06], [6.857, 8.356, 6.893], [3.016, 5.611, 10.09], [1.41, 7.598, 9.947], [9.76, 3.768, 9.523], [4.934, 7.401, 10.387], [1.055, 6.288, 7.459], [1.9, 6.431, 10.95], [7.436, 4.901, 12.784], [1.317, 7.613, 8.349], [7.425, 7.801, 12.538], [0.813, 2.128, 5.618], [8.814, 7.744, 13.38], [2.126, 0.716, 7.511], [5.584, 2.023, 10.963], [2.543, 2.49, 12.432], [6.137, 9.443, 5.897], [7.103, 1.065, 13.87], [4.13, 0.415, 12.45], [4.729, 0.693, 10.969], [8.715, 10.353, 12.276], [8.255, 2.742, 15.757], [5.452, 5.758, 7.02], [10.116, 8.292, 14.202], [3.242, 7.932, 6.229], [4.287, 6.706, 6.413], [5.667, 9.928, 10.575], [4.372, 2.923, 6.422], [5.309, 5.519, 8.627], [1.253, 2.241, 11.486], [0.076, 3.27, 12.011], [2.456, 0.148, 14.032], [8.564, 0.829, 15.304], [2.564, 3.364, 20.722], [4.314, 4.778, 21.208], [4.263, 2.295, 16.305], [9.612, 1.934, 18.511], [4.314, 10.025, 21.221], [6.069, 5.89, 20.928], [5.968, 3.856, 18.544], [9.563, 3.36, 20.726], [0.814, 4.775, 21.208], [1.48, 7.096, 16.671], [2.495, 2.254, 15.07], [2.564, 0.638, 20.925], [9.17, 5.864, 18.322], [4.313, 8.651, 22.693], [1.342, 0.411, 15.671], [7.81, 3.402, 22.681], [4.035, 9.157, 17.075], [2.773, 3.029, 17.65], [9.565, 2.109, 22.31], [2.563, 8.612, 20.738], [4.311, 3.406, 22.679], [0.815, 10.023, 21.221], [0.346, 1.857, 16.75], [7.678, 4.808, 19.141], [0.814, 0.982, 19.195], [1.213, 3.905, 16.841], [5.509, 3.764, 16.634], [7.816, 4.776, 21.211], [0.814, 6.21, 22.739], [7.794, 7.373, 18.557], [4.315, 0.967, 22.738], [6.061, 3.365, 20.724], [6.062, 8.613, 20.738], [4.794, 2.175, 18.721], [3.271, 7.368, 17.766], [0.815, 0.966, 22.74], [0.817, 3.404, 22.679], [8.566, 5.349, 16.551], [2.565, 7.357, 22.317], [7.481, 2.128, 18.642], [7.82, 6.209, 22.742], [9.564, 0.632, 20.93], [6.066, 0.638, 20.928], [1.466, 5.608, 18.26], [4.709, 2.148, 14.198], [5.884, 8.906, 17.913], [10.119, 7.582, 17.506], [9.566, 5.888, 20.924], [9.562, 8.609, 20.737], [4.314, 6.211, 22.737], [6.13, 0.576, 18.501], [7.813, 10.023, 21.223], [6.065, 2.114, 22.309], [10.476, 4.082, 15.216], [2.776, 1.441, 18.932], [7.705, 9.814, 19.164], [2.163, 5.402, 15.796], [2.565, 2.114, 22.307], [4.156, 10.307, 19.114], [2.563, 5.89, 20.923], [2.413, 6.839, 12.401], [10.116, 3.87, 18.177], [8.486, 8.901, 17.335], [7.815, 0.964, 22.743], [9.566, 7.356, 22.317], [0.815, 8.651, 22.693], [6.066, 7.359, 22.319], [4.337, 5.041, 19.061], [7.81, 8.65, 22.695], [4.751, 8.815, 15.233], [0.681, 0.744, 11.587], [6.663, 8.344, 19.167], [8.434, 4.846, 11.486], [6.168, 2.268, 13.664], [3.367, 8.732, 13.323], [5.684, 3.425, 11.447], [2.062, 8.956, 16.097], [2.908, 0.544, 17.074], [1.267, 5.21, 13.726], [3.119, 5.964, 18.566], [7.452, 9.44, 15.666], [6.186, 9.128, 14.836], [7.337, 10.412, 12.876], [6.554, 9.034, 13.22], [8.898, 0.391, 17.291], [5.484, 0.715, 16.628]]}, "structure_after_r2SCAN": {"cell_angstrom": [10.5, 10.5, 28.0], "elements": "O Si O O O O Si O O O Si O O O Si O O Si O Si O Si O O O Si O Si Si O Si Si O O O O Si O O O O O Si O O O O O Si Si Si Si O O O O O O O O Si O O Si Si Si O O Si O Si O O Hf O Hf Hf Hf Hf O Hf O Hf Hf O O Hf O Hf O Hf O Hf O O Hf O O O Hf O Hf O O O O O O O O O O Hf O O O O O O O O O O O Hf Hf Hf O Hf O O Hf O O O O Hf O Hf O Hf O O O O Be O Be Ca Be O O Ca Be O Be Be O O O", "tags": "0101000010011010010001010111010000100011110111101101010110111110100100111122112212211212121122221111122122211221212221111222122111121211122221211111111111111111", "positions_angstrom": [[2.121, 7.28, 5.257], [6.05, 8.382, 9.984], [10.264, 1.556, 7.992], [6.402, 3.407, 12.836], [2.691, 8.242, 7.746], [8.355, 8.876, 6.811], [4.831, 10.38, 6.14], [0.05, 10.174, 6.031], [0.466, 6.766, 14.664], [6.27, 8.581, 8.379], [0.687, 0.964, 6.768], [0.424, 8.902, 12.981], [1.44, 2.488, 9.932], [10.127, 7.461, 5.628], [10.194, -0.159, 12.649], [0.096, 8.623, 8.044], [5.405, 4.219, 6.407], [4.571, 5.731, 10.041], [1.073, 3.748, 7.597], [0.381, 2.865, 8.751], [3.674, 9.359, 5.562], [9.832, 4.272, 11.011], [3.021, 3.514, 5.734], [6.663, 6.157, 12.83], [0.8, 4.905, 5.273], [8.876, 3.88, 15.403], [10.192, 0.715, 14.067], [3.183, 1.312, 13.589], [0.868, 6.426, 5.84], [5.187, 4.684, 11.042], [1.425, 3.586, 6.021], [3.498, 0.993, 8.363], [4.831, 1.484, 5.666], [4.603, 10.494, 7.733], [9.883, 9.061, 15.343], [6.742, 6.724, 6.65], [9.913, 8.779, 6.581], [4.023, 2.496, 7.965], [3.426, 0.653, 9.919], [0.465, 5.424, 11.191], [7.346, 7.854, 10.868], [8.337, 4.552, 14.052], [6.857, 8.356, 6.893], [2.95, 5.514, 10.002], [1.371, 7.509, 9.949], [9.727, 3.735, 9.491], [4.849, 7.333, 10.37], [1.055, 6.288, 7.459], [1.847, 6.3, 10.917], [7.385, 4.703, 12.801], [1.317, 7.613, 8.349], [7.39, 7.57, 12.484], [0.813, 2.128, 5.618], [8.811, 7.468, 13.265], [2.126, 0.716, 7.511], [5.494, 1.907, 11.022], [2.412, 2.321, 12.481], [6.137, 9.443, 5.897], [7.032, 0.831, 13.791], [4.006, 0.238, 12.41], [4.668, 0.563, 10.974], [8.675, 10.104, 12.237], [8.259, 2.411, 15.711], [5.452, 5.758, 7.02], [10.119, 7.992, 14.09], [3.242, 7.932, 6.229], [4.287, 6.706, 6.413], [5.659, 9.826, 10.608], [4.372, 2.923, 6.422], [5.309, 5.519, 8.627], [1.156, 2.086, 11.481], [-0.033, 3.109, 11.988], [2.409, -0.088, 14.034], [8.498, 0.494, 15.24], [2.553, 2.916, 20.662], [4.303, 4.33, 21.148], [4.249, 1.952, 16.297], [9.608, 1.585, 18.458], [4.303, 9.578, 21.161], [6.057, 5.442, 20.868], [5.973, 3.481, 18.495], [9.552, 2.913, 20.666], [0.803, 4.328, 21.148], [1.469, 6.749, 16.587], [2.437, 2.009, 15.092], [2.553, 0.19, 20.865], [9.173, 5.505, 18.296], [4.302, 8.204, 22.633], [1.294, 0.072, 15.665], [7.799, 2.955, 22.62], [4.024, 8.803, 17.01], [2.75, 2.67, 17.649], [9.554, 1.662, 22.25], [2.552, 8.164, 20.678], [4.3, 2.958, 22.619], [0.804, 9.576, 21.161], [0.333, 1.53, 16.724], [7.685, 4.415, 19.089], [0.798, 0.585, 19.133], [1.227, 3.553, 16.77], [5.517, 3.404, 16.598], [7.805, 4.328, 21.151], [0.803, 5.762, 22.679], [7.779, 6.994, 18.492], [4.304, 0.519, 22.678], [6.05, 2.918, 20.664], [6.051, 8.166, 20.678], [4.791, 1.789, 18.644], [3.289, 6.996, 17.665], [0.804, 0.518, 22.68], [0.806, 2.957, 22.618], [8.552, 4.989, 16.539], [2.553, 6.909, 22.257], [7.483, 1.737, 18.586], [7.809, 5.762, 22.681], [9.553, 0.185, 20.87], [6.055, 0.191, 20.867], [1.485, 5.266, 18.168], [4.642, 1.909, 14.172], [5.875, 8.543, 17.839], [10.106, 7.221, 17.426], [9.554, 5.44, 20.863], [9.551, 8.162, 20.676], [4.303, 5.764, 22.677], [6.124, 0.192, 18.438], [7.802, 9.576, 21.163], [6.054, 1.666, 22.248], [10.464, 3.773, 15.162], [2.761, 1.065, 18.891], [7.691, 9.411, 19.105], [2.176, 5.063, 15.717], [2.554, 1.667, 22.247], [4.139, 9.917, 19.05], [2.552, 5.443, 20.863], [2.411, 6.632, 12.365], [10.148, 3.526, 18.157], [8.461, 8.527, 17.252], [7.804, 0.517, 22.683], [9.555, 6.909, 22.257], [0.803, 8.204, 22.633], [6.055, 6.911, 22.259], [4.332, 4.663, 18.996], [7.798, 8.202, 22.634], [4.713, 8.513, 15.152], [0.608, 0.577, 11.544], [6.663, 7.973, 19.088], [8.362, 4.694, 11.484], [6.091, 2.039, 13.596], [3.338, 8.516, 13.26], [5.567, 3.325, 11.467], [2.022, 8.631, 16.07], [2.908, 0.205, 17.017], [1.331, 4.873, 13.662], [3.137, 5.589, 18.449], [7.413, 9.114, 15.597], [6.148, 8.834, 14.768], [7.274, 10.191, 12.781], [6.525, 8.802, 13.166], [8.901, 0.014, 17.218], [5.489, 0.37, 16.562]]}, "run_times": ["melt and quench of 2 cells with the learned potential PET-MAD, 64 runs (160 atoms): 3,147 to 11,234 s each on 4 vCPUs (AMD EPYC, Intel Xeon).", "r²SCAN relaxation, 128 runs (160 atoms): 100 to 1,109 s each on 16 vCPUs (AMD EPYC, Intel Xeon).", "HSE06 single point, 4 runs (160 atoms): 388 to 697 s each on 16 vCPUs (AMD EPYC, Intel Xeon)."]}